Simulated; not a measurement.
{"material": "amorphous Ni₅₄Si₃₄B₁₂", "family": "amorphous metals", "design": {"base": "Ni", "second": "Si", "second_percent": 34, "third": "B", "third_percent": 12, "fourth": null, "fourth_percent": 0}, "nominal_atomic_percent": {"B": 12.0, "Ni": 54.0, "Si": 34.0}, "method": "One cell of this glass, which learned potentials quenched from the melt and DFT then relaxed. One cell's values scatter about the glass's. So fast a quench leaves more disorder than a real glass has, and the composition may really crystallise or unmix. VASP then calculated the cells in r²SCAN at one k-point, without spin. A cell counts as relaxed if no force is over 0.15 eV/Å. For the moduli, our DFT code relaxed the atoms of this cell further, to a tolerance of 0.01 eV/Å, in r²SCAN at one k-point, at VASP's volume and with spin treated as in VASP. Atoms moved by up to 0.36 Å, so the moduli are of a slightly different structure from the other values'. Our DFT code then relaxed the atoms again under each of six strains, at ±1%. A cell gives no moduli if an atom then moves by over 0.15 Å. One k-point is coarse for a metal, so a finer mesh could move the moduli either way. The moduli are Voigt's averages, an upper bound. Neighbours are counted within the mean of their solid-angle shells (but within 0.4 Å of the sum of their covalent radii for a pair of B or P with B, Si, P or Ge), and their means are over the atoms. The mean bond length averages each kind of bond's median. The formation energy is from the elements' crystals and molecules, whose runs had their own cutoff and k-meshes, with no correction.", "check_against_measurements": {"summary": "Against measurements on amorphous metals, this method's mean error, and its root-mean-square error in a change, were: density 3% high and 9% (31 cases); Young's modulus 9% low and 17% (58 cases, and 2 with no value). Over amorphous materials of all sorts, they were 1% high and 2% for 50 bond lengths, and 1% high and 13% for 53 coordination numbers. No formation energy or thermal conductivity was compared. Magnetisations were compared almost only for alloys rich in Fe, Co and Ni. The spins start parallel, so a dilute alloy can keep a moment here and really be no ferromagnet, as Co₄₅Y₅₅ did, with 0.12 T. Moduli for which DFT relaxed the atoms under strain, as here, weren't compared with measurements. In those that were, a learned potential proposed how the atoms shift, which relaxes them less fully, and so gives stiffer values. So this record's method is probably further below measured moduli, on average, than that comparison shows.", "properties": {"density": {"bar": "missed, with an error in a change of 9%, against a bar of 5.5% and 80% for predicting no change", "least_change_taken_as_resolved": "10%"}, "Young's modulus": {"bar": "unchecked", "least_change_taken_as_resolved": "22%"}}}, "atoms_in_the_cell": {"B": 12, "Ni": 54, "Si": 34}, "density_g_per_cm3": 6.56, "youngs_modulus_gpa": 155.022, "mean_coordination": 10.86, "mean_bond_length_angstrom": 2.419, "formation_energy_ev_per_atom": -0.3, "bulk_modulus_gpa": 184.356, "shear_modulus_gpa": 57.0, "failures": [], "structure_from_the_learned_potential": {"cubic_cell_side_angstrom": 10.25, "positions_angstrom": {"B": [[3.231, 0.292, 10.138], [6.797, 6.46, 9.649], [0.327, 8.754, 0.205], [1.808, 9.564, 0.479], [3.809, 7.956, 9.155], [2.622, 9.302, 9.103], [8.189, 6.664, 8.641], [8.139, 6.927, 0.317], [4.185, 7.856, 0.663], [2.829, 7.388, 1.754], [2.015, 4.805, 3.468], [5.236, 7.201, 9.627]], "Ni": [[6.79, 5.317, 7.841], [7.612, 8.135, 6.608], [6.884, 8.474, 8.924], [4.442, 1.857, 0.194], [8.61, 8.911, 0.369], [9.366, 4.822, 8.415], [9.612, 6.819, 7.136], [7.917, 9.705, 4.46], [9.958, 7.001, 9.698], [2.991, 1.278, 4.459], [9.55, 2.729, 6.388], [8.316, 5.513, 3.431], [0.033, 4.083, 2.214], [4.543, 7.806, 2.688], [1.109, 4.505, 10.042], [2.512, 5.322, 5.492], [2.404, 0.911, 1.58], [7.849, 3.248, 2.315], [7.061, 0.735, 8.525], [8.492, 7.998, 2.717], [1.383, 3.3, 4.757], [6.329, 1.305, 2.235], [0.922, 8.249, 2.08], [3.62, 5.923, 8.966], [5.786, 3.043, 8.642], [2.565, 3.494, 1.829], [2.326, 4.188, 7.775], [1.349, 0.848, 9.391], [5.598, 1.687, 6.575], [2.072, 7.588, 10.155], [8.39, 4.899, 5.843], [8.433, 2.668, 8.916], [5.726, 4.089, 5.768], [9.828, 0.728, 7.715], [4.75, 9.798, 9.062], [0.436, 1.704, 3.178], [4.577, 9.885, 1.405], [2.392, 7.114, 3.791], [6.396, 7.873, 1.044], [9.856, 9.161, 6.023], [10.246, 0.192, 1.367], [3.855, 3.802, 3.918], [3.84, 10.079, 6.415], [2.621, 7.924, 7.542], [1.841, 9.319, 5.031], [7.138, 5.425, 1.262], [1.639, 5.849, 1.785], [0.331, 5.628, 4.294], [5.725, 8.498, 4.958], [1.978, 1.852, 7.064], [7.3, 2.219, 4.695], [5.091, 7.531, 7.486], [5.159, 3.782, 1.614], [4.742, 6.107, 4.542]], "Si": [[6.592, 10.16, 0.36], [9.113, 8.82, 8.29], [6.256, 4.244, 3.575], [7.358, 3.172, 6.995], [1.113, 7.298, 5.762], [6.579, 6.328, 5.801], [0.783, 2.384, 0.904], [1.303, 6.182, 8.333], [5.99, 9.653, 7.028], [5.335, 0.659, 4.575], [0.494, 2.847, 8.542], [6.855, 2.509, 0.312], [5.529, 4.923, 9.876], [8.071, 0.74, 6.304], [8.938, 4.111, 0.368], [3.647, 7.864, 5.511], [0.686, 1.07, 5.337], [1.535, 9.876, 7.326], [8.816, 7.277, 4.877], [4.142, 1.896, 2.616], [4.311, 5.411, 6.901], [0.442, 4.732, 6.417], [10.105, 9.565, 3.65], [3.932, 1.62, 8.217], [8.516, 1.097, 2.913], [3.616, 3.038, 6.025], [3.856, 5.534, 2.411], [9.102, 0.747, 9.828], [9.321, 3.445, 4.184], [3.356, 3.806, 9.912], [9.671, 6.307, 1.718], [6.397, 9.326, 2.844], [2.836, 9.435, 3.025], [6.514, 6.82, 3.174]]}}, "structure_relaxed_by_dft": {"cubic_cell_side_angstrom": 10.25, "positions_angstrom": {"B": [[3.226, 0.343, 10.127], [6.783, 6.448, 9.656], [0.336, 8.589, 0.401], [1.789, 9.599, 0.432], [3.867, 8.113, 9.139], [2.596, 9.369, 9.071], [8.194, 6.565, 8.681], [8.132, 6.986, 0.288], [4.197, 7.848, 0.641], [2.913, 7.299, 1.726], [2.02, 4.761, 3.439], [5.248, 7.266, 9.597]], "Ni": [[6.835, 5.194, 7.908], [7.596, 8.148, 6.546], [6.829, 8.514, 8.889], [4.349, 1.952, 0.282], [8.632, 8.943, 0.266], [9.419, 4.829, 8.376], [9.563, 6.858, 7.143], [7.957, 9.528, 4.44], [9.954, 6.994, 9.675], [3.018, 1.25, 4.497], [9.503, 2.709, 6.371], [8.344, 5.49, 3.464], [0.079, 4.068, 2.259], [4.57, 7.825, 2.692], [1.031, 4.51, 10.029], [2.526, 5.274, 5.492], [2.416, 0.868, 1.611], [7.857, 3.251, 2.356], [7.18, 0.728, 8.409], [8.523, 7.967, 2.614], [1.352, 3.262, 4.729], [6.296, 1.317, 2.202], [1.003, 8.251, 2.233], [3.643, 5.996, 9.01], [5.779, 2.969, 8.708], [2.572, 3.468, 1.833], [2.324, 4.226, 7.829], [1.41, 0.924, 9.35], [5.407, 1.676, 6.635], [2.096, 7.642, 10.175], [8.352, 4.865, 5.895], [8.401, 2.722, 8.949], [5.691, 4.068, 5.84], [9.857, 0.726, 7.665], [4.736, 10.009, 8.93], [0.291, 1.679, 3.147], [4.605, 9.854, 1.311], [2.479, 7.049, 3.78], [6.387, 7.896, 1.019], [9.881, 9.118, 6.01], [0.082, 0.119, 1.313], [3.905, 3.812, 3.929], [3.857, 9.978, 6.341], [2.601, 7.946, 7.577], [1.843, 9.263, 5.012], [7.211, 5.465, 1.287], [1.627, 5.851, 1.74], [0.365, 5.639, 4.262], [5.73, 8.442, 4.897], [1.878, 1.93, 7.015], [7.267, 2.229, 4.775], [5.072, 7.578, 7.446], [5.201, 3.816, 1.681], [4.776, 6.063, 4.531]], "Si": [[6.627, 10.194, 0.295], [9.056, 8.852, 8.233], [6.296, 4.27, 3.657], [7.305, 3.037, 7.002], [1.138, 7.234, 5.781], [6.567, 6.292, 5.903], [0.776, 2.362, 0.933], [1.288, 6.214, 8.29], [6.015, 9.667, 6.953], [5.357, 0.656, 4.568], [0.429, 2.852, 8.538], [6.833, 2.539, 0.365], [5.537, 4.904, 9.899], [8.126, 0.631, 6.221], [8.955, 4.106, 0.404], [3.652, 7.795, 5.538], [0.686, 1.043, 5.294], [1.561, 9.92, 7.289], [8.826, 7.234, 4.858], [4.138, 1.902, 2.65], [4.285, 5.443, 6.947], [0.439, 4.702, 6.382], [10.093, 9.614, 3.629], [3.732, 1.846, 8.317], [8.387, 1.074, 3.04], [3.56, 3.08, 6.026], [3.837, 5.511, 2.408], [9.175, 0.785, 9.802], [9.304, 3.46, 4.206], [3.31, 3.924, 9.965], [9.672, 6.266, 1.691], [6.418, 9.355, 2.814], [2.94, 9.451, 3.082], [6.553, 6.837, 3.178]]}}, "run_times": ["tight r²SCAN relaxation in our DFT code, 6 runs (100 atoms): 36 to 186 s each on 16 vCPUs (AMD EPYC, Intel Xeon).", "r²SCAN relaxations in our DFT code at a strain of each sign, 15 runs (100 atoms): 30 to 316 s each on 16 vCPUs (AMD EPYC, Intel Xeon)."]}